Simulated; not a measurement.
{"formula": "Re3Ge7", "space_group": "Cmcm", "property": "electric field gradients and quadrupole couplings", "method": {"name": "r²SCAN", "program": "dft", "known_error": "In our tests on 74 crystals, 83 quadrupole couplings of various elements lay typically 10% from the measured ones, and within 25% four times in five, though small ones can be far off."}, "notes": ["The gradients are for atoms at rest. Vzz is the tensor's principal value of largest size. A coupling is the size of eQVzz/h, for the isotope's tabulated quadrupole moment Q (Stone, IAEA, INDC(NDS)-0833, 2021). A site's number counts its element's sites in the structure's order. The gradients are calculated with harder PAW data than usual, which can change the gradients at elements other than Re by about a tenth.", "Spin–orbit coupling is left out, which can move the gradients at and beside Re. In our tests it moved some heavy elements' by next to nothing, and Bi's in Bi₂Se₃ by over half."], "caution": "Some of these results are doubtful; see the notes after them.", "structure": {"cell": {"a": 3.251, "b": 9.022, "c": 22}, "sites": [["Re", "4c", 0, 0.0173, 0.25], ["Re", "8f", 0, 0.4264, 0.5594], ["Ge", "4c", 0, 0.734, 0.25], ["Ge", "8f", 0, 0.1455, 0.5312], ["Ge", "8f", 0, 0.1747, 0.1364], ["Ge", "8f", 0, 0.4399, 0.1622]], "relaxed_in": "r²SCAN", "starting_structure": "a calculated one from the Materials Project"}, "values": {"sites": {"Re1": {"Vzz_1e21_V_per_m2": 20.7, "asymmetry": 0.0, "Vzz_axis": "along a", "isotope": "187Re", "quadrupole_coupling_size_MHz": 970, "highest_NQR_line_MHz": 291}, "Re2": {"Vzz_1e21_V_per_m2": 17.4, "asymmetry": 0.26, "Vzz_axis": "along a", "isotope": "187Re", "quadrupole_coupling_size_MHz": 816, "highest_NQR_line_MHz": 241}, "Ge1": {"Vzz_1e21_V_per_m2": 25.3, "asymmetry": 0.71, "isotope": "73Ge", "quadrupole_coupling_size_MHz": 120, "highest_NQR_line_MHz": 19.2}, "Ge2": {"Vzz_1e21_V_per_m2": -6.88, "asymmetry": 0.5, "isotope": "73Ge", "quadrupole_coupling_size_MHz": 32.6, "highest_NQR_line_MHz": 5.33}, "Ge3": {"Vzz_1e21_V_per_m2": 11.4, "asymmetry": 0.95, "isotope": "73Ge", "quadrupole_coupling_size_MHz": 54.0, "highest_NQR_line_MHz": 8.31}, "Ge4": {"Vzz_1e21_V_per_m2": -11.1, "asymmetry": 0.89, "isotope": "73Ge", "quadrupole_coupling_size_MHz": 52.4, "highest_NQR_line_MHz": 8.15}}}, "ground_state": {"method": "r²SCAN", "program": "dft", "energy_above_hull_meV_per_atom": 31, "magnetic_order": "none"}, "notes_on_the_results": {"notes": ["By Löwdin's projections, Re1's d orbitals hold 6.24 electrons, and dxy + dx²−y² − (dxz + dyz)/2 − dz² is +0.15, with z along the axis of Vzz; Re2's d orbitals hold 6.23 electrons, and dxy + dx²−y² − (dxz + dyz)/2 − dz² is +0.07, with z along the axis of Vzz. These counts move charge from anions to cations, so they compare only between sites with like neighbours, and to about 0.03 electron. A positive imbalance makes Vzz more positive, but uneven p orbitals, which aren't counted, often outweigh it.", "At Ge1, Ge2, Ge3 and Ge4, a coarser mesh of k-points may change the gradient by up to a quarter, or by 0.04 × 10²¹ V/m² where it is small.", "Where the asymmetry is near 1, Vzz's sign and axis say little."]}, "run_times": {"this_property": ["r²SCAN single point with electric field gradients, 2 runs (20 atoms, 800 eV cutoff): 86 s (320 k-points) and 2.8 min (588 k-points) on 16 vCPUs (AMD EPYC).", "r²SCAN single point (20 atoms, 320 k-points): 32 s on 16 vCPUs (AMD EPYC).", "Together these used 75 vCPU-minutes."]}}